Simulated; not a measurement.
{"formula": "Ca2MgSb2", "space_group": "P2_1/c", "property": "effective masses", "method": {"name": "r²SCAN+rVV10 without spin–orbit coupling or phonons, as the bare bands' conductivity masses, averaged over each edge's carriers at 300 K", "program": "The DFT code and BoltzTraP2 26.3.1", "known_error": "In our tests against HSE06 with spin–orbit coupling, r²SCAN's mean masses were 8% off for the electrons of 12 semiconductors and 13% off for the holes of nine, which were mostly too light."}, "notes": ["A carrier's mass is the harmonic mean over directions.", "The distance to the next band is the least at one k-point, among the states within 0.1 eV of the edge.", "Spin–orbit coupling on its heavy atoms can change the masses markedly.", "The remaining notes are on the crystal's structure and ground state.", "Without spin–orbit coupling, a narrow gap in r²SCAN+rVV10 of a compound of Sb, Te, Hg or Tl can be too wide as well as too narrow.", "With spin–orbit coupling a gap in r²SCAN+rVV10 is usually too narrow, so it needn't be nearer the real one than the gap without."], "structure": {"cell": {"a": 9.492, "b": 8.151, "c": 7.705, "beta": 92.82}, "sites": [["Ca", "4e", 0.0881, 0.2507, 0.0111], ["Ca", "4e", 0.3395, 0.7037, 0.4881], ["Mg", "4e", 0.377, 0.087, 0.3411], ["Sb", "4e", 0.1255, 0.5681, 0.7519], ["Sb", "4e", 0.3781, 0.0905, 0.723]], "relaxed_in": "r²SCAN+rVV10", "starting_structure": "a calculated one from the Alexandria database"}, "values": {"electron_mass_mₑ": 0.53, "electron_masses_by_direction_mₑ": {"at 3° from a": 0.41, "along b": 0.45, "at 3° from the normal to the ab plane": 0.98}, "electron_density_of_states_mass_mₑ": 1.2, "effective_density_of_conduction_states_at_300_K_per_cm3": 3.5e+19, "conduction_bottom_at": "Γ", "distance_to_the_next_conduction_band_eV": 0.0, "hole_mass_mₑ": 0.37, "hole_masses_by_direction_mₑ": {"at 12° from the normal to the ab plane": 0.17, "along b": 0.83, "at 12° from a": 0.94}, "hole_density_of_states_mass_mₑ": 0.49, "effective_density_of_valence_states_at_300_K_per_cm3": 8.6e+18, "valence_top_at": "Γ", "distance_to_the_next_valence_band_eV": 0.13}, "ground_state": {"method": "r²SCAN+rVV10", "program": "dft", "energy_above_hull_meV_per_atom": 27, "magnetic_order": "none"}, "notes_on_the_results": {"notes": ["The remaining notes are on the crystal's structure and ground state.", "The crystal lies 27 meV per atom above another structure of this formula, one from OQMD in space group Cmc2_1."]}, "run_times": {"this_property": ["r²SCAN+rVV10 single point with band energies, 6 runs (20 atoms, 3×3×3 k-mesh): from 17 s (bands at 33 k-points) to 52 s (bands at 320 k-points) on 16 vCPUs (AMD EPYC), summing to 3.7 min.", "BoltzTraP2, band interpolation and Boltzmann transport (20 atoms, 7 bands, 706 irreducible k-points): 15 s on 4 vCPUs (AMD EPYC).", "Together these used 60 vCPU-minutes."]}}